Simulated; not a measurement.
{"material": "amorphous SiO₂/largely crystalline HfO₂ with an oxide layer of 50% Al and 50% Ta, at 10.9×10¹⁴ cations/cm²", "family": "thinner and thicker dipole layers between amorphous silica and largely crystalline hafnia", "design": {"dopant": "Ta", "codopant": "Al", "share": 50, "cations": 12}, "added_cations_1e14_per_cm2": {"Al": 5.44, "Ta": 5.44}, "method": "Learned potentials made this structure. NEP89 quenched the two films, and PET-MAD relaxed them, and then, with every mass set to 25 u, melted the middle of the stack at 5000 K, held it at 3200 K for 4.5 ps, cooled it to 1400 K in 9 ps and then to 100 K, and relaxed it. r²SCAN at 500 eV (PAW, Γ point, dipole correction) then relaxed it for up to 12 steps, towards 0.12 eV/Å. Atoms tagged 0 stayed where the potentials put them, and those tagged 2 moved as one body. The undoped stacks' and crystalline oxides' values were calculated beforehand in the DFT code, with the same PAW files. A threshold shift is the vacuum step of a blank, which is the same stack with a layer of HfO₂, less this stack's. The blank's layer has as many cations as this one. What HSE06 adds to the blank is taken from a blank with eight. No cell was tested for whether bonds still join the silica to the hafnia.", "check_against_measurements": "At this dose the method failed its check. With La, Al and Y, mean shifts from the blank were 0.37 V off, where predicting no shift gives 0.29, though the three came out in the measured order. From the stack with no layer, which wasn't the check's zero, they were 0.20 V off. The measured values were interpolated or scaled from other doses, and the other elements and quantities are unchecked at this one. Measured with Al alone, in other stacks: +40 mV for each 10¹⁴/cm² (Suarez-Segovia et al., IEEE Electron Device Letters), and +0.12 V for 0.56 nm of its oxide (Zheng et al., IEEE Transactions on Electron Devices, 2022). Measured with Ta alone, in other stacks: about +0.1 V from a cap of unknown dose (Sato et al., VLSI Symposium 2008).", "limits": "There is no silicon channel, gate metal or fixed charge, and the layer was put at the interface by hand. The potentials have no explicit long-range electrostatics. PET-MAD's energies favour large dipoles more than r²SCAN's do, so it probably exaggerates differences between layers. The slab's free faces can set its gap. The melt's height is fixed by an assumed volume for each oxide, which the added thickness mostly repeats.", "note": "This is one small glass. Its step scatters from glass to glass by 0.6 to 1.2 V, depending on the layer, so only the mean of many is a prediction. A state's shares are as the DFT code divides it among the atoms, and another division would give other shares.", "zero_of_the_shifts": "The blank only adds HfO₂ to HfO₂, which should shift nothing, yet its vacuum step lies 0.41 ± 0.05 V from that of the stack with no layer, for an unknown cause. So the zero of these shifts is unsure by about that much, and those from the blank were mostly more negative than the measured ones.", "threshold_shift_of_all_cells_V": {"mean": 0.024, "standard_error": 0.073, "cells": 128, "mean_from_the_stack_with_no_layer": 0.434}, "r2SCAN": {"vacuum_step_hafnia_less_silica_eV": -2.743, "slab_gap_eV": 3.222, "highest_filled_state_shares": {"Si": 0.03, "O": 0.96, "Hf": 0.0, "Al": 0.01, "Ta": 0.0}, "lowest_empty_state_shares": {"Si": 0.0, "O": 0.34, "Hf": 0.07, "Al": 0.0, "Ta": 0.59}, "threshold_shift_V": 1.48, "largest_force_left_eV_per_angstrom": 0.117, "dopants": {"Al": {"effective_coordination_number": 4.12, "oxygen_bond_angstrom": 1.801, "share_of_its_oxygens_on_Si": 0.24, "share_of_its_oxygens_on_Hf": 0.33}, "Ta": {"effective_coordination_number": 4.94, "oxygen_bond_angstrom": 1.931, "share_of_its_oxygens_on_Si": 0.09, "share_of_its_oxygens_on_Hf": 0.35}}, "Si_O_Si_bridges": 45, "oxygens_on_one_Si": 6, "O_O_bonds": 0}, "structure_from_the_learned_potentials": {"cell_angstrom": [10.5, 10.5, 31.0], "elements": "Si Si O O Si O Si O Si Si O O O O O O Si O O Si O O Si O O O O O Si O O O O Si O O Si Si O O Si O Si Si O O Si Si O O O O O O Si O O O O O O O Si O O Si O Si Si O O Si O O O Hf Hf O Hf Hf O Hf Hf O O O O O O Hf O O O O O O O O O Hf Hf O O O Hf Hf O O O Hf O O O O Hf O Hf O O Hf Hf O Hf Hf Hf Hf O O O O O Hf O Hf O O O O O Hf O O O Hf Al Ta O O O O O O Ta Ta O O Ta O Al O Al O Al O Al Ta O Ta O O O O Al O O O O O O O", "tags": "101011110001111000100001101100000001100111100011101010011100011000010001112212221112122122111221222121121112122221211122121121211122221121211122111111111111111111111111111111111111", "positions_angstrom": [[9.987, 5.034, 11.164], [3.743, 7.962, 6.469], [8.145, 7.245, 12.665], [6.683, 7.696, 8.364], [7.332, 6.011, 12.014], [1.296, 7.944, 9.742], [5.99, 9.721, 12.513], [2.69, 5.603, 9.51], [7.82, 4.75, 7.522], [2.595, 2.684, 7.798], [5.491, 1.182, 6.635], [1.729, 7.667, 13.249], [3.421, 5.351, 12.936], [3.23, 4.131, 16.805], [5.753, 9.818, 10.864], [7.615, 5.301, 9.04], [2.109, 6.927, 8.778], [10.08, 1.79, 8.635], [6.482, 6.707, 10.799], [6.416, 6.373, 9.248], [4.412, 10.348, 8.597], [3.906, 3.559, 8.118], [4.159, 0.345, 7.061], [5.582, 8.408, 13.387], [5.114, 0.483, 13.1], [9.396, 4.462, 7.359], [1.445, 10.212, 12.795], [4.32, 1.446, 10.815], [6.806, 7.455, 6.752], [1.114, 6.364, 7.646], [6.284, 1.548, 9.132], [2.072, 2.208, 9.235], [2.573, 7.153, 5.617], [4.028, 4.717, 9.239], [5.128, 5.672, 8.586], [10.463, 3.802, 10.208], [10.16, 7.871, 9.845], [6.64, 1.864, 7.566], [7.368, 5.939, 6.497], [0.542, 5.231, 12.336], [1.199, 1.28, 12.618], [8.426, 4.851, 11.713], [8.814, 8.717, 12.488], [9.496, 8.738, 6.824], [3.752, 9.564, 6.169], [1.523, 3.654, 7.125], [4.253, 1.703, 12.419], [0.535, 2.341, 9.822], [4.6, 4.369, 10.721], [0.493, 5.216, 5.429], [6.045, 5.436, 12.883], [6.892, 3.44, 7.289], [0.11, 1.933, 13.671], [9.544, 8.254, 8.385], [1.056, 6.641, 6.054], [9.859, 6.338, 10.199], [9.538, 8.812, 11.016], [0.535, 1.454, 11.157], [3.296, 7.754, 8.033], [2.926, 1.389, 6.908], [8.011, 1.134, 7.169], [7.626, 9.821, 12.65], [4.685, 4.595, 12.351], [10.473, 7.84, 5.872], [5.292, 7.533, 6.136], [9.605, 1.288, 7.141], [10.063, 10.273, 6.759], [5.223, 0.506, 9.859], [0.107, 3.94, 6.421], [7.954, 8.522, 6.282], [10.096, 2.412, 6.032], [1.042, 8.988, 13.764], [7.686, 0.596, 20.7], [7.918, 7.54, 19.972], [1.933, 3.995, 23.754], [8.652, 0.494, 25.136], [7.198, 2.436, 20.078], [4.651, 7.5, 23.56], [3.406, 0.496, 25.145], [6.066, 2.246, 24.035], [2.424, 1.724, 18.321], [1.394, 9.244, 19.954], [1.725, 2.092, 20.2], [9.903, 3.998, 23.55], [8.631, 9.64, 18.831], [9.902, 0.497, 23.554], [4.702, 2.25, 25.512], [5.261, 6.814, 19.55], [4.651, 0.5, 23.558], [0.819, 5.746, 24.036], [3.208, 3.884, 19.61], [5.794, 2.267, 21.864], [0.527, 2.222, 21.961], [9.9, 7.497, 23.55], [1.932, 7.498, 23.755], [8.564, 2.47, 21.632], [9.95, 2.249, 25.51], [7.51, 9.247, 25.559], [7.509, 5.742, 25.564], [6.942, 9.408, 20.177], [6.066, 9.246, 24.038], [6.65, 0.388, 16.627], [1.528, 5.631, 15.019], [2.259, 2.246, 25.571], [9.497, 7.539, 21.506], [9.52, 0.547, 21.551], [3.282, 5.553, 21.618], [2.26, 9.247, 25.57], [0.449, 9.18, 21.849], [3.404, 7.496, 25.147], [7.181, 0.496, 23.744], [4.652, 4.004, 23.56], [1.931, 0.496, 23.757], [5.418, 9.156, 21.645], [0.819, 2.246, 24.039], [3.254, 2.285, 21.585], [7.037, 5.648, 20.149], [5.814, 5.756, 21.857], [9.951, 9.242, 25.51], [8.655, 7.493, 25.136], [9.714, 4.088, 21.415], [7.508, 2.244, 25.559], [4.471, 0.637, 21.428], [4.379, 7.266, 21.362], [0.818, 9.246, 24.038], [1.867, 5.592, 20.131], [7.182, 3.996, 23.745], [2.648, 7.674, 20.439], [7.328, 6.549, 17.882], [3.786, 10.367, 16.914], [7.178, 7.494, 23.752], [3.404, 3.996, 25.146], [9.95, 5.744, 25.507], [8.654, 3.994, 25.135], [0.546, 5.858, 21.772], [2.797, 0.026, 20.591], [4.701, 5.747, 25.522], [8.754, 8.775, 16.588], [2.258, 5.747, 25.566], [4.462, 3.911, 21.384], [5.463, 0.664, 19.667], [8.465, 5.763, 21.681], [4.703, 9.249, 25.516], [6.064, 5.744, 24.043], [1.814, 5.946, 13.281], [8.299, 5.259, 16.07], [4.943, 3.087, 12.902], [9.299, 4.124, 15.014], [0.358, 3.622, 16.913], [1.673, 1.76, 15.668], [10.304, 0.723, 16.769], [10.383, 7.624, 19.584], [1.619, 5.003, 16.716], [10.298, 2.372, 15.498], [9.717, 6.237, 17.107], [8.359, 4.162, 19.762], [8.961, 7.678, 18.14], [5.108, 7.305, 16.222], [5.248, 0.248, 17.8], [7.893, 1.736, 18.31], [5.865, 7.301, 14.683], [8.418, 1.794, 15.817], [3.673, 2.972, 18.015], [0.672, 3.91, 20.0], [6.87, 2.285, 16.838], [8.532, 0.142, 17.131], [1.348, 9.456, 18.031], [1.975, 0.148, 16.665], [5.194, 2.174, 17.576], [8.391, 9.174, 21.808], [1.507, 9.447, 15.271], [7.091, 4.028, 16.732], [5.667, 7.414, 17.835], [9.896, 8.92, 13.674], [2.681, 1.922, 12.774], [1.815, 6.114, 18.224], [5.824, 3.978, 19.895], [5.892, 9.074, 18.394], [7.365, 6.422, 15.014], [0.277, 0.605, 19.98]]}, "structure_after_r2SCAN": {"cell_angstrom": [10.5, 10.5, 31.0], "elements": "Si Si O O Si O Si O Si Si O O O O O O Si O O Si O O Si O O O O O Si O O O O Si O O Si Si O O Si O Si Si O O Si Si O O O O O O Si O O O O O O O Si O O Si O Si Si O O Si O O O Hf Hf O Hf Hf O Hf Hf O O O O O O Hf O O O O O O O O O Hf Hf O O O Hf Hf O O O Hf O O O O Hf O Hf O O Hf Hf O Hf Hf Hf Hf O O O O O Hf O Hf O O O O O Hf O O O Hf Al Ta O O O O O O Ta Ta O O Ta O Al O Al O Al O Al Ta O Ta O O O O Al O O O O O O O", "tags": "101011110001111000100001101100000001100111100011101010011100011000010001112212221112122122111221222121121112122221211122121121211122221121211122111111111111111111111111111111111111", "positions_angstrom": [[9.92, 4.965, 11.149], [3.743, 7.962, 6.469], [8.146, 7.21, 12.632], [6.683, 7.696, 8.364], [7.312, 5.997, 11.988], [1.28, 7.922, 9.75], [5.957, 9.628, 12.496], [2.694, 5.602, 9.521], [7.82, 4.75, 7.522], [2.595, 2.684, 7.798], [5.491, 1.182, 6.635], [1.624, 7.5, 12.964], [3.367, 5.237, 12.9], [3.192, 3.797, 16.579], [5.756, 9.786, 10.848], [7.615, 5.301, 9.04], [2.109, 6.927, 8.778], [10.08, 1.79, 8.635], [6.446, 6.688, 10.803], [6.416, 6.373, 9.248], [4.412, 10.348, 8.597], [3.906, 3.559, 8.118], [4.159, 0.345, 7.061], [5.578, 8.271, 13.307], [5.084, 0.395, 13.103], [9.396, 4.462, 7.359], [1.539, 10.073, 12.66], [4.34, 1.423, 10.814], [6.806, 7.455, 6.752], [1.114, 6.364, 7.646], [6.284, 1.548, 9.132], [2.072, 2.208, 9.235], [2.573, 7.153, 5.617], [4.028, 4.717, 9.239], [5.128, 5.672, 8.586], [10.412, 3.752, 10.193], [10.146, 7.839, 9.834], [6.64, 1.864, 7.566], [7.368, 5.939, 6.497], [0.437, 5.046, 12.363], [1.248, 1.137, 12.516], [8.342, 4.795, 11.687], [8.779, 8.7, 12.436], [9.496, 8.738, 6.824], [3.752, 9.564, 6.169], [1.523, 3.654, 7.125], [4.265, 1.635, 12.414], [0.538, 2.319, 9.804], [4.621, 4.335, 10.71], [0.493, 5.216, 5.429], [5.954, 5.495, 12.903], [6.892, 3.44, 7.289], [0.098, 1.702, 13.541], [9.544, 8.254, 8.385], [1.056, 6.641, 6.054], [9.84, 6.313, 10.242], [9.485, 8.797, 10.97], [0.568, 1.364, 11.084], [3.296, 7.754, 8.033], [2.926, 1.389, 6.908], [8.011, 1.134, 7.169], [7.588, 9.78, 12.66], [4.644, 4.522, 12.326], [10.473, 7.84, 5.872], [5.292, 7.533, 6.136], [9.605, 1.288, 7.141], [10.063, 10.273, 6.759], [5.241, 0.486, 9.85], [0.107, 3.94, 6.421], [7.954, 8.522, 6.282], [10.096, 2.412, 6.032], [1.041, 8.832, 13.559], [7.618, 0.184, 20.476], [7.884, 7.128, 19.719], [1.863, 3.566, 23.498], [8.582, 0.065, 24.88], [7.164, 2.02, 19.816], [4.581, 7.071, 23.304], [3.336, 0.068, 24.889], [5.997, 1.817, 23.779], [2.416, 1.333, 18.103], [1.36, 8.819, 19.72], [1.685, 1.664, 19.966], [9.833, 3.57, 23.293], [8.581, 9.255, 18.584], [9.832, 0.068, 23.297], [4.632, 1.821, 25.256], [5.23, 6.42, 19.281], [4.582, 0.071, 23.301], [0.749, 5.318, 23.779], [3.196, 3.5, 19.365], [5.746, 1.847, 21.612], [0.475, 1.792, 21.716], [9.831, 7.069, 23.294], [1.862, 7.069, 23.499], [8.526, 2.055, 21.371], [9.88, 1.82, 25.254], [7.44, 8.818, 25.303], [7.439, 5.313, 25.308], [6.903, 8.999, 19.897], [5.997, 8.818, 23.781], [6.632, 0.008, 16.365], [1.508, 5.513, 14.922], [2.189, 1.818, 25.315], [9.441, 7.125, 21.254], [9.464, 0.119, 21.295], [3.262, 5.139, 21.398], [2.19, 8.818, 25.314], [0.395, 8.765, 21.615], [3.334, 7.068, 24.891], [7.111, 0.067, 23.488], [4.582, 3.575, 23.304], [1.862, 0.068, 23.501], [5.383, 8.737, 21.401], [0.749, 1.817, 23.783], [3.219, 1.872, 21.326], [7.005, 5.233, 19.881], [5.78, 5.341, 21.598], [9.881, 8.814, 25.254], [8.586, 7.064, 24.88], [9.667, 3.67, 21.15], [7.438, 1.815, 25.302], [4.437, 0.212, 21.167], [4.36, 6.856, 21.1], [0.748, 8.817, 23.782], [1.85, 5.173, 19.935], [7.112, 3.568, 23.489], [2.61, 7.264, 20.249], [7.307, 6.155, 17.623], [3.778, 9.972, 16.683], [7.108, 7.065, 23.496], [3.334, 3.567, 24.89], [9.88, 5.315, 25.251], [8.585, 3.565, 24.878], [0.496, 5.438, 21.54], [2.754, -0.387, 20.362], [4.631, 5.318, 25.265], [8.757, 8.385, 16.344], [2.188, 5.318, 25.31], [4.43, 3.496, 21.124], [5.418, 0.223, 19.404], [8.418, 5.343, 21.418], [4.633, 8.82, 25.26], [5.994, 5.315, 23.787], [1.745, 5.806, 13.185], [8.255, 4.903, 15.89], [4.961, 3.033, 12.894], [9.306, 3.787, 14.864], [0.385, 3.286, 16.746], [1.666, 1.403, 15.502], [10.281, 0.382, 16.606], [10.345, 7.247, 19.36], [1.594, 4.712, 16.537], [10.27, 2.043, 15.356], [9.727, 5.837, 16.937], [8.337, 3.753, 19.496], [8.939, 7.291, 17.898], [5.079, 6.831, 15.926], [5.24, -0.149, 17.538], [7.846, 1.341, 18.069], [5.82, 6.875, 14.356], [8.397, 1.423, 15.596], [3.64, 2.598, 17.754], [0.655, 3.492, 19.775], [6.838, 1.903, 16.579], [8.506, -0.254, 16.867], [1.328, 9.063, 17.817], [1.972, -0.205, 16.481], [5.165, 1.782, 17.347], [8.335, 8.752, 21.549], [1.542, 9.112, 15.087], [7.03, 3.646, 16.482], [5.629, 7.005, 17.533], [9.9, 8.91, 13.582], [2.688, 1.847, 12.752], [1.817, 5.773, 18.066], [5.798, 3.565, 19.643], [5.883, 8.658, 18.103], [7.408, 6.108, 14.838], [0.235, 0.183, 19.744]]}, "run_times": ["melt and quench of 2 cells with the learned potential PET-MAD, 64 runs (180 atoms): 3,320 to 6,117 s each on 4 vCPUs (AMD EPYC, Intel Xeon).", "r²SCAN relaxation, 128 runs (180 atoms): 128 to 906 s each on 16 vCPUs (AMD EPYC, Intel Xeon).", "HSE06 single point, 4 runs (180 atoms): 454 to 671 s each on 16 vCPUs (AMD EPYC)."]}